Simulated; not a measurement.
{"formula": "Rb2LiVI6", "space_group": "C2/m", "property": "orbital make-up of the electronic states", "method": {"name": "r²SCAN+U+rVV10 (U = 1 eV on V), with Löwdin's projections of the states", "program": "our DFT code", "known_error": "In our tests on eleven compounds of Cr to Ni, VASP's U, which acts on other orbitals than our DFT code's, gave the d states 1 to 9 points more of the valence edge, in one made the lowest empty state another band's, and moved the d states' centre up by up to 0.4 eV and the anion's p down by up to 0.6 in the five where those were compared, while another choice of orbitals often changes a share by 10 to 60% of itself."}, "notes": ["Our DFT code projects the states on free atoms' orbitals, made orthogonal by Löwdin's method, and our own script averages over energy, so counts and shares are approximate.", "A shell's centre is the mean energy of the middle 80% of its filled states, over all its element's atoms, and its marks are the means around their 10% and 90% points. Its count includes its share of the bonds, so a formally empty shell has one too.", "Energies are from the valence-band top, and states are counted down to −17 eV. A shell may have gaps between its marks, so its centre is a mean and needn't be a level. Weight in a distant band can pull a mark far out, and the centre too.", "The U lowers the filled states of the shell that it acts on and raises the empty ones, so these figures depend on its size.", "The shares of the highest filled and the lowest empty state are means over any states that are degenerate with them. Those within 0.3 eV can differ, since a flatter band nearby can outweigh that state.", "The rest of the states lies in shells that aren't named, such as most elements' outer s, or in no orbital, as between the atoms. Most metals' empty p shells aren't projected on, so their neighbours' counts and shares take in part of that weight.", "These states are calculated without spin–orbit coupling, which would split I 5p and Rb 4p.", "The remaining notes are on the crystal's structure and ground state.", "In our tests on five chlorides and bromides, the gap in r²SCAN with a U was up to 1.5 eV too narrow.", "With spin–orbit coupling a gap in r²SCAN+U+rVV10 is usually too narrow, so it needn't be nearer the real one than the gap without.", "r²SCAN+U+rVV10 can choose the wrong magnetic order, or give one to a crystal that really has none."], "caution": "The crystal's structure or ground state is in some doubt; see the notes after the results.", "structure": {"cell": {"a": 13.736, "b": 8.005, "c": 8.257, "beta": 125.86}, "sites": [["Rb", "4i", 0.2514, 0, 0.7513], ["Li", "2a", 0, 0, 0], ["V", "2d", 0, 0.5, 0.5], ["I", "4i", 0.255, 0, 0.1895], ["I", "8j", 0.0357, 0.2553, 0.2994]], "relaxed_in": "r²SCAN+U+rVV10 (U = 1 eV on V)", "starting_structure": "a calculated one from the Alexandria database"}, "values": {"filled_shells": {"Rb 4p": {"electrons_per_atom": 6.0, "centre_eV": -10.07, "lower_mark_eV": -10.1, "upper_mark_eV": -10.0}, "V 3d": {"electrons_per_atom": 3.5, "centre_eV": -1.81, "lower_mark_eV": -3.0, "upper_mark_eV": -0.5}, "I 5p": {"electrons_per_atom": 5.5, "centre_eV": -1.52, "lower_mark_eV": -3.0, "upper_mark_eV": -0.3}}, "shares_within_0.3_eV_of_the_valence_band_top_percent": {"I 5p": 96, "V 3d": 3, "the rest": 1}, "shares_within_0.3_eV_of_the_conduction_band_bottom_percent": {"V 3d": 84, "I 5p": 15, "the rest": 2}, "shares_of_the_highest_filled_state_percent": {"I 5p": 99, "V 3d": 1}, "shares_of_the_lowest_empty_state_percent": {"V 3d": 88, "I 5p": 11, "the rest": 2}}, "ground_state": {"method": "r²SCAN+U+rVV10", "program": "our DFT code", "energy_above_hull_meV_per_atom": 36, "magnetic_order": "antiferromagnetic", "kind_of_order_is_decided_in_this_method": false}, "notes_on_the_results": {"notes": ["The highest energy at which Rb 4p holds most of the states is −10.01 eV, and the next band begins 5.75 eV above that.", "The remaining notes are on the crystal's structure and ground state.", "The magnetic order is undecided, since the lowest states are too close to rank with confidence. The spins lie 7.9 Å or more apart and hardly couple, so they would be paramagnetic at all but the lowest temperatures.", "The electrons with a U may settle in several states, and this is the lowest that a search found in this cell.", "The ground state's band edges weren't searched for again with spin–orbit coupling, so its gap with that may be too wide."]}, "run_times": {"this_property": ["Our DFT code, r²SCAN+U+rVV10 single point with density of states (20 atoms, 75 k-points, 320-point k-mesh for the density of states, spin-polarised): 3.2 min on 16 vCPUs (AMD EPYC)."]}}